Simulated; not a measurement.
{"formula": "SiP2O7", "space_group": "Pa-3", "property": "relaxed structure and ground state", "method": {"name": "r²SCAN+D4", "program": "dft", "in_general": "The crystal is relaxed with density functional theory in a plane-wave PAW code, using r²SCAN+D4, with spin. That is r²SCAN, a meta-GGA functional, with the D4 correction for dispersion forces. DFT starts from a learned potential's guess (PET-MAD or PET-OMat) where that lies near the starting structure, and from the starting structure too where the guess goes far. A few collinear magnetic orders are tried wherever a moment survives, and the relaxation keeps the starting symmetry unless such an order lowers it. All this is at 0 K, for perfectly ordered crystals, without zero-point energy, spin–orbit coupling or a Hubbard U. D4 adds an attraction between pairs of atoms, whose strength goes by their elements, their numbers of neighbours and their estimated charges, and a term for triples. For many elements the pairs' strength can change abruptly with the number of neighbours, which put steps of up to 40 meV per atom in the energies of their measured crystals as we scaled the cells. Such steps turned up with Be, Na, Mg, K, Ca, Cr, Mn, Fe, Co, Ni, Rb, Sr, Tc, Ru, Pd, In, Sn, Cs, Ba, Eu, Re, Os, Tl and Pb, though seldom with some of them. Smaller ones, of up to about 7 meV per atom, also turned up with some of the other elements, most often Mo and W.", "caveats": ["This is the small average cell, with straight P–O–P links. The real cubic crystal has a cell 27 times as large, in which most are bent."]}, "values": {"volume_Å3_per_atom": 11.15, "density_g_per_cm3": 3.01, "formation_energy_eV_per_atom": -2.506, "band_gap_eV": 6.73, "least_direct_gap_eV": 6.73, "magnetic_order": "none"}, "structure": {"cell": {"a": 7.64}, "sites": [["Si", "4a", 0, 0, 0], ["P", "8c", 0.3801, 0.3801, 0.3801], ["O", "4b", 0.5, 0.5, 0.5], ["O", "24d", 0.0613, 0.6935, 0.3954]], "relaxed_in": "r²SCAN+D4", "starting_structure": "a calculated one from the Materials Project", "before_relaxation": {"space_group": "Pa-3", "cell": {"a": 7.734}, "sites": [["Si", "4a", 0, 0, 0], ["P", "8c", 0.381, 0.381, 0.381], ["O", "4b", 0.5, 0.5, 0.5], ["O", "24d", 0.0609, 0.6952, 0.3988]]}}, "notes_on_the_results": {"notes": ["Relaxed SiP₂O₇: space group Pa-3, 40 atoms in the primitive cell, 11.15 Å³ per atom, 3.01 g/cm³", "Neighbours: Si has 6 O at 1.74 Å [SiO₆ octahedron]. P has 4 O (3 at 1.50 and 1 at 1.59 Å). O1 has 2 P at 1.59 Å (180° apart). O2 has 1 P at 1.50 Å and 1 Si at 1.74 Å (P–O–Si 157°).", "Formation energy: −2.506 eV per atom, from Si (space group Fd-3m), black P (space group Cmce; measured enthalpies start from red P or else from white P, which lies higher) and O₂ molecules.", "Magnetism: no moments survive from a start with parallel spins.", "Band gap (r²SCAN+D4): 6.73 eV, direct, at Γ."]}, "run_times": {"this_calculation": ["The learned potential PET-MAD, first guess at the structure, which DFT may not use (40 atoms): 16 s on 4 vCPUs (AMD EPYC).", "r²SCAN+D4 single point (40 atoms, 3×3×3 k-mesh, spin-polarised): 14 s on 4 vCPUs (AMD EPYC).", "r²SCAN+D4 single point (40 atoms, 5×5×5 k-mesh): 4 s on 16 vCPUs (AMD EPYC).", "r²SCAN+D4 relaxation (40 atoms, 3×3×3 k-mesh, 8 steps): 6 s on 16 vCPUs (AMD EPYC).", "r²SCAN+D4 single point with band energies (40 atoms, 3×3×3 k-mesh, bands at 15 k-points): 4 s on 16 vCPUs (AMD EPYC).", "r²SCAN+D4 single point with band energies (40 atoms, 3×3×3 k-mesh, bands at 2 k-points): 20 s on 4 vCPUs (Intel Xeon).", "Together these used 7.1 vCPU-minutes."]}}